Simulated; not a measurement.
{"formula": "K2LiAlF6", "space_group": "R-3m", "property": "refractive index and optical absorption", "method": {"name": "r²SCAN by independent particles, moved to HSE06's gap, without excitons, local fields, phonons or spin–orbit coupling", "program": "dft", "known_error": "In our tests on 54 crystals with direct gaps over 1.2 eV, it missed the refractive index measured below the gap by 3% on average, while Abbe numbers were about a quarter too high, and absorption near the edge was often only half the measured."}, "notes": ["The onsets rest on HSE06's gap, which is too narrow in such halides, and leave out excitons, which lower a real edge and so take back part of that error. In our tests on five, that gap lay from 1.5 eV under the measured edge of absorption to 0.3 above it.", "The remaining notes are on the crystal's structure and ground state.", "The gap of a halide in r²SCAN is typically 25 to 35% too narrow, by our tests."], "values": {"refractive_index_at_long_wavelengths": 1.4, "electronic_permittivity": 1.97, "refractive_index_at_589_nm": 1.41, "birefringence_at_long_wavelengths": 0.001, "birefringence_at_589_nm": 0.001, "abbe_number": 140, "onset_of_direct_absorption_at_1_per_μm_eV": 10.3, "onset_above_band_gap_eV": 0.38, "onset_of_direct_absorption_at_10_per_μm_eV": 10.89, "direct_absorption_at_589_nm_per_μm": 0, "efficiency_of_an_ideal_solar_cell_0.5_μm_thick_by_direct_absorption_percent": 0.0}, "measured": ["Measured on K2LiAlF6 (phase not stated): refractive index 1.39 (single crystal, at 589 nm, along c).", "Measured on LiK2AlF6 (phase not stated): refractive index 1.391 (at 589 nm, middle principal value).", "Measured on LiK2AlF6 (phase not stated): refractive index 1.39 (at 589 nm, least principal value)."], "structure": {"cell": {"a": 5.588, "c": 27.417}, "sites": [["K", "6c", 0, 0, 0.1276], ["K", "6c", 0, 0, 0.2814], ["Li", "6c", 0, 0, 0.4033], ["Al", "3a", 0, 0, 0], ["Al", "3b", 0, 0, 0.5], ["F", "18h", 0.1493, 0.8507, 0.4606], ["F", "18h", 0.1542, 0.8458, 0.0379]], "relaxed_in": "r²SCAN", "starting_structure": "a measured one from the Crystallography Open Database"}, "ground_state": {"method": "r²SCAN", "program": "dft", "energy_above_hull_meV_per_atom": 5, "magnetic_order": "none"}, "notes_on_the_results": {"notes": ["Every transition is moved up by 1.32 eV, which makes the least direct gap 9.92 eV, as in HSE06. That is also its band gap.", "The transition across r²SCAN's least direct gap, at Γ, is forbidden or nearly so: its Kane energy 2|p|²/m is under 0.01 eV. The first transition at that point whose mean Kane energy is 1 eV or more lies 0.36 eV higher.", "Direct absorption that is under 1 per μm, but can still matter in a thick piece, begins at the least direct gap of 9.92 eV.", "Some polarisation reaches 1 per μm at 10.29 eV, and at 10.39 eV all of them do, a spread of 0.10 eV. By axis, it is first reached at 10.29 eV across c and 10.39 eV along c.", "Up to 17 eV, the mean ε₂, smoothed, has a peak of 2.1 at 13.8 eV.", "The remaining notes are on the crystal's structure and ground state.", "The crystal lies 5 meV per atom above another structure of this formula, a measured one (COD 6000427) in space group Fm-3m."]}, "run_times": {"this_property": ["HSE06 single point with band energies (20 atoms, 25 k-points, bands at 3 k-points): 18 s on 16 vCPUs (AMD EPYC).", "r²SCAN single point with independent-particle optics, 2 runs (20 atoms, 64 k-points): 12 s (1 k-point for the optics, 49 empty bands) and 3.3 min (71 empty bands) on 4 vCPUs (AMD EPYC).", "Together these used 19 vCPU-minutes."]}}